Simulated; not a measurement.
{"formula": "Ba7SrTi8O24", "space_group": "I4mm", "property": "Seebeck coefficient against doping and temperature", "of": {"carriers": "holes"}, "method": {"name": "Boltzmann equation at a constant relaxation time, on HSE06's bands with spin–orbit coupling, as our own script fitted them to its levels and r²SCAN's", "program": "The DFT code and BoltzTraP2 26.3.1", "known_error": "In our only tests with gaps over 1 eV in r²SCAN, on three oxides and TiCoSb, whose gaps reach 2.2 eV, it fell short of all 14 measured coefficients, typically by a third. Our checks add no k-points between the lines that a note describes, so a value can occasionally be off by several times what they show, above all where many bands cross near an edge, as in a supercell."}, "notes": ["But for a few atoms, the crystal's cell is nearly 8 copies of a smaller one. The smaller cell's bands and phonon branches are folded into this one's zone, so a gap may be direct, or a state or mode lie at Γ, only by that folding.", "Each mass is that of one parabolic band with as many holes and the same conductivity or Seebeck coefficient.", "While one sign of carrier conducts, the coefficient depends on how the relaxation time changes with energy, and not on its length. The second set of values has scattering in proportion to the density of states, which in doped crystals missed measurements by more, nearly always falling short, and sometimes had the wrong sign.", "The highest power factor is sought among the dopings of 10¹⁷ to 10²¹ per cm³ that give the coefficient the carriers' own sign, and leave the Fermi level within 0.5 eV of the gap.", "Doping only moves the Fermi level in the static crystal's bands, which is crude at 10²¹ per cm³. Phonon drag and polarons are left out, and whether the crystal can be so doped or so heated isn't calculated.", "The remaining notes are on the crystal's structure and ground state.", "The gap in r²SCAN is typically 20 to 30% too narrow, by our tests."], "caution": "Some of these results are doubtful; see the notes after them.", "structure": {"cell": {"a": 7.928, "c": 16.353}, "sites": [["Ba", "2a", 0, 0, 0], ["Ba", "2a", 0, 0, 0.2486], ["Ba", "2a", 0, 0, 0.4981], ["Ba", "4b", 0, 0.5, 0.2488], ["Ba", "4b", 0, 0.5, 0.499], ["Sr", "2a", 0, 0, 0.7528], ["Ti", "8c", 0.2482, 0.2482, 0.6292], ["Ti", "8c", 0.2489, 0.2489, 0.8774], ["O", "8c", 0.2455, 0.2455, 0.7406], ["O", "8c", 0.2494, 0.2494, 0.9894], ["O", "8d", 0.2466, 0, 0.8671], ["O", "8d", 0.2481, 0, 0.6189], ["O", "8d", 0.251, 0, 0.1201], ["O", "8d", 0.2511, 0, 0.3679]], "relaxed_in": "r²SCAN", "starting_structure": "an ordered model of a disordered alloy, made by putting other elements into a structure from the Materials Project or the Crystallography Open Database and relaxing it with the learned potential PET-OMat"}, "values": {"net_doping_per_cm3": [1e+18, 1e+19, 1e+20, 1e+21], "seebeck_coefficient_microvolt_per_K": {"300 K": [632, 435, 242, 74], "600 K": [708, 510, 312, 123], "900 K": [749, 550, 353, 160]}, "seebeck_coefficient_with_scattering_by_density_of_states_microvolt_per_K": {"300 K": [586, 389, 204, 68], "600 K": [680, 482, 287, 102], "900 K": [717, 519, 321, 124]}, "seebeck_coefficient_by_axis_microvolt_per_K": {"a": {"300 K": [633, 435, 242, 74], "600 K": [707, 508, 311, 120], "900 K": [744, 546, 348, 152]}, "c": {"300 K": [null, null, null, null], "600 K": [null, null, null, null], "900 K": [null, null, null, null]}}, "conductivity_over_relaxation_time_1e18_per_ohm_m_s": {"300 K": [0.019, 0.19, 1.9, 17], "600 K": [0.017, 0.17, 1.7, 16], "900 K": [0.016, 0.16, 1.6, 14]}, "conductivity_over_relaxation_time_by_axis_1e18_per_ohm_m_s": {"a": {"300 K": [0.028, 0.28, 2.8, 25], "600 K": [0.026, 0.26, 2.6, 24], "900 K": [0.023, 0.23, 2.3, 21]}, "c": {"300 K": [null, null, null, null], "600 K": [null, null, null, null], "900 K": [null, null, null, null]}}, "fermi_level_below_the_valence_band_top_eV": {"300 K": [-0.12, -0.06, 0.0, 0.12], "600 K": [-0.31, -0.19, -0.06, 0.1], "900 K": [-0.5, -0.33, -0.14, 0.07]}, "conductivity_mass_in_electron_masses": {"300 K": [1.5, 1.5, 1.5, 1.7], "600 K": [1.6, 1.6, 1.6, 1.8], "900 K": [1.8, 1.8, 1.8, 2.0]}, "seebeck_mass_in_electron_masses": {"300 K": [2.9, 2.9, 2.9, 2.6], "600 K": [2.6, 2.6, 2.6, 2.3], "900 K": [2.4, 2.4, 2.4, 2.2]}, "highest_power_factor_over_relaxation_time_1e10_W_per_m_K2_s": {"300 K": 13, "600 K": 26, "900 K": 37}, "doping_at_that_power_factor_per_cm3": {"300 K": 3e+20, "600 K": 6e+20, "900 K": 8e+20}, "seebeck_coefficient_at_that_power_factor_microvolt_per_K": {"300 K": 155, "600 K": 168, "900 K": 175}, "gap_of_these_bands_eV": 3.32}, "ground_state": {"method": "r²SCAN", "program": "dft", "energy_above_hull_meV_per_atom": 4, "magnetic_order": "none"}, "notes_on_the_results": {"notes": ["The bands are r²SCAN's, corrected by a fit to HSE06's own levels at 33 k-points. Near the edges the fit misses a point that is left out of it by about 1 meV, on average.", "The bands have a gap of 3.32 eV, against a gap of 2.24 eV in r²SCAN with spin–orbit coupling.", "Within 0.3 eV of their top, the valence bands have maxima at Γ (one valley) and at the zone-boundary point k = (0, 0, 1) (one valley, 0.03 eV lower). Here k is in the reciprocal axes of the conventional cell. Valleys with a barrier of under 15 meV between them count as one. Where two bands cross, the interpolation can make the crossing look like a valley.", "The sums count the calculated bands' states within 1.2 eV of the band edges, with BoltzTraP2's limit on the Fermi function's argument (fd._FD_XMAX) set to 60. For the second set, our script finds the mean squared velocity at each energy in bins of 0.005 meV, on up to eight randomly shifted k-meshes.", "BoltzTraP2 interpolated the bands from 136 k-points that symmetry leaves distinct, and misses further points near the edges by about 1 meV. The crystal's lattice planes lie up to 8.2 Å apart, so each k-point near a band edge was put on a line of 12 across the zone, at right angles to those planes. As a check, the sums were repeated with lines of half as many, and with a Fourier series that is smoother from one line to the next, each time with other random shifts. That changes the given tables of Seebeck coefficients and conductivities by 4% or less, with a coefficient's size taken as at least 86 μV/K and at most 500. Any that it changes by over 5%, or doesn't give, is null, as is an axis's coefficient wherever its conductivity is. So is any mass or power factor that rests on one, or itself changes by over 10%, or whose best doping isn't settled. The values along an axis are null wherever it conducts under 2% as well as the best, since the fit's errors of a few meV can exceed the bands' own dispersion along it.", "The values without an axis are for grains of all orientations side by side. It can conduct under 5% as well along c as it does at best, so the coefficient there is of little use."]}, "run_times": {"this_property": ["r²SCAN+SOC single point with band energies, 8 runs (40 atoms, 16 k-points): from 29 s (bands at 3 k-points) to 3.3 min (bands at 26 k-points) on 16 vCPUs, summing to 13 min.", "Gaussian-process model of a hybrid's correction to the bands, 3 runs: 1 to 2 s each on 4 vCPUs (AMD EPYC), summing to 4 s.", "HSE06+SOC single point with band energies, 5 runs (40 atoms, 9 k-points, bands at 6 k-points, light settings): 4.8 to 6.9 min each on 32 vCPUs (AMD EPYC), summing to 29 min.", "BoltzTraP2, band interpolation and Boltzmann transport, 3 runs (40 atoms): from 56 s to 65 s (both of those: 60 bands, 136 irreducible k-points) on 4 vCPUs (AMD EPYC), summing to 3.0 min.", "BoltzTraP2, band interpolation and search for valleys (40 atoms, 60 bands, 89 irreducible k-points): 3 s on 4 vCPUs (AMD EPYC).", "Together these used 19 vCPU-hours."]}}